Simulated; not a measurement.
{"formula": "Co2PdPtSi2", "space_group": "P4mm", "property": "Bader charges", "method": {"name": "r²SCAN, with Bader's analysis of the density", "program": "our DFT code", "known_error": "In our tests on over 100 crystals, our DFT code's and VASP's mean charges of an element differed by 0.01 e in the median, and by about 0.3 e at most, in perchlorates, where our DFT code's match a calculation with all the electrons."}, "notes": ["A Bader charge is not an oxidation state: in a salt it's usually smaller, and in an alloy it also counts how the atoms share the space.", "Our own script averages the atoms' charges, and gives any maximum of the density on a bond between two like atoms of a non-metal or metalloid to those atoms.", "Electrons between the atoms, as in an electride, count as an atom's unless the density has a maximum there.", "The values leave out spin–orbit coupling.", "The remaining notes are on the crystal's structure and ground state.", "r²SCAN puts the magnetic metals Cr, Fe and Co too low in energy beside many of their compounds, so one that has been made can seem unstable, most of all where that element is among its competing phases."], "caution": "The crystal's structure or ground state is in some doubt; see the notes after the results.", "values": {"mean_charges_e": {"Co": -0.3, "Pd": -0.29, "Pt": -0.79, "Si": 0.84}, "mean_basin_volumes_Å3": {"Co": 10.8, "Pd": 15.7, "Pt": 18.6, "Si": 9.6}}, "structure": {"cell": {"a": 3.552, "c": 5.963}, "sites": [["Co", "2c", 0.5, 0, 0], ["Pd", "1a", 0, 0, 0.3694], ["Pt", "1b", 0.5, 0.5, 0.6348], ["Si", "1a", 0, 0, 0.7665], ["Si", "1b", 0.5, 0.5, 0.2343]], "relaxed_in": "r²SCAN", "starting_structure": "a calculated one from the Open Quantum Materials Database"}, "ground_state": {"method": "r²SCAN", "program": "our DFT code", "energy_above_hull_meV_per_atom": 74, "magnetic_order": "ferromagnetic", "kind_of_order_is_decided_in_this_method": false}, "notes_on_the_results": {"notes": ["The remaining notes are on the crystal's structure and ground state.", "The magnetic order is undecided, since the lowest states are too close to rank with confidence. DFT often gives a metal weak moments that the real one lacks, so this one's may not be real."]}, "run_times": {"this_property": ["Our DFT code, r²SCAN single point with Bader charges (6 atoms, 1,176 k-points, spin-polarised): 4.3 min on 4 vCPUs (Intel Xeon)."]}}